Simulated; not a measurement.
{"formula": "Y5Ge3O", "space_group": "P6_3/mcm", "property": "relaxed structure and formation energy", "method": {"name": "r²SCAN", "program": "dft", "known_error": "On alloys and other crystals with few anions or none in our tests, it missed measured formation enthalpies by 0.05 eV per atom and volumes by 1.5% on average. Its competing phases and elements may have used one too. Put on one zero, their energies agreed within 0.13 meV per atom in nine of ten, but about one magnetic run in fifty ended in another state."}, "notes": ["A learned potential took the relaxation's first steps, and DFT finished it. No distortion of lower symmetry was looked for, except any that an order of spins or orbitals brings, so the crystal may be unstable against one.", "The hull is built from a list of measured and predicted phases of these elements, in the same method. Most of those were relaxed by a learned potential and then loosely by DFT, which in a few left the potential's cell as it was.", "In our tests the cohesive energies of 22 transition metals missed by 0.4 eV per atom on average, and a compound carries its elements' errors in proportion.", "The states at the Fermi level are averaged over about 0.1 eV.", "A label such as Y1 counts that element's sites, in the structure's order.", "The formation energy is relative to hcp Y (ferromagnetic in r²SCAN, unlike the real metal; the moments lower it by about 40 meV per atom), diamond Ge and O₂ molecules.", "Our list of phases has no other structure of this formula, so none was compared."], "structure": {"cell": {"a": 8.433, "c": 6.286}, "sites": [["Y", "4d", "1/3", "2/3", 0], ["Y", "6g", 0.2306, 0, 0.25], ["Ge", "6g", 0.6024, 0, 0.25], ["O", "2b", 0, 0, 0]], "relaxed_in": "r²SCAN", "before_relaxation": {"source": "a guess, made by putting other elements into another crystal's structure, and relaxing or resizing it with learned potentials", "space_group": "P6_3/mcm", "cell": {"a": 8.473, "c": 6.29}, "sites": [["Y", "4d", "1/3", "2/3", 0], ["Y", "6g", 0.2309, 0, 0.25], ["Ge", "6g", 0.6026, 0, 0.25], ["O", "2b", 0, 0, 0]]}}, "values": {"formation_energy_eV_per_atom": -1.51, "energy_above_hull_meV_per_atom": 7, "cohesive_energy_eV_per_atom": 5.41, "band_gap_eV": 0.0, "states_at_fermi_level_per_eV_per_atom": 0.34, "unenhanced_sommerfeld_coefficient_mJ_per_K2_per_mol_of_atoms": 0.8, "density_g_per_cm3": 5.82, "volume_Å3_per_atom": 21.51, "magnetic_order": "none", "dimensions_of_bonding": 3, "is_polar": false, "nearest_neighbours_Å": {"Y–O": 2.5, "Y–Ge": 2.92}, "neighbours": {"Y1": "6 Ge at 3.02 Å and 8 Y (2 at 3.14 and 6 at 3.68 Å)", "Y2": "2 O at 2.50 Å (78° apart), 5 Ge (2 at 2.92, 1 at 3.14 and 2 at 3.44 Å) and 10 Y (2 at 3.37, 4 at 3.68 and 4 at 3.70 Å)", "Ge": "9 Y at 2.92 to 3.44 Å", "O": "6 Y at 2.50 Å [OY₆ octahedron, angles 85 to 95°]"}, "shortest_distances_of_other_pairs_Å": {"Ge–Ge": 3.59}, "lowest_mixture_of_other_formulas": [{"formula": "Y4Ge3", "space_group": "I-43d", "share_of_atoms": 0.518, "formation_energy_eV_per_atom": -1.013, "structure_is_by_analogy": true}, {"formula": "Y5Ge3", "space_group": "P6_3/mcm", "share_of_atoms": 0.296, "formation_energy_eV_per_atom": -0.927, "structure_is_from": "the Materials Project"}, {"formula": "Y2O3", "space_group": "Ia-3", "share_of_atoms": 0.185, "formation_energy_eV_per_atom": -3.871, "structure_is_from": "the Materials Project"}], "energy_above_that_mixture_meV_per_atom": 7}, "notes_on_the_results": {"notes": ["The relaxed crystal is itself among the listed phases, one built by analogy with a form of La₅Ge₃O.", "No lower state came from starting with parallel or opposed spins."]}, "run_times": {"relaxation_and_ground_state": ["The learned potential PET-MAD, first guess at the structure, which DFT may not use (18 atoms): 12 s on 4 vCPUs (Intel Xeon).", "r²SCAN single point, 3 runs (18 atoms): from 15 s (150 k-points, light settings) to 34 s (36 k-points, spin-polarised) on 4 vCPUs (AMD EPYC), summing to 77 s.", "r²SCAN single point, 8 runs (spin-polarised, light settings): from 12 s (18 atoms, 150 k-points) to 43 s (36 atoms, 75 k-points) on 16 vCPUs (AMD EPYC), summing to 2.6 min.", "r²SCAN relaxation (18 atoms, 150 k-points, 5 steps): 13 s on 16 vCPUs (AMD EPYC).", "r²SCAN single point with band energies (18 atoms, 175 k-points, bands at 78 k-points): 17 s on 16 vCPUs (AMD EPYC).", "Together these used 55 vCPU-minutes."]}}